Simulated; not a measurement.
{"formula": "GeVSe3", "space_group": "P-1", "property": "effective masses", "method": {"name": "r²SCAN+rVV10 without spin–orbit coupling or phonons, as the bare bands' conductivity masses, averaged over each edge's carriers at 300 K", "program": "The DFT code and BoltzTraP2 26.3.1"}, "notes": ["A carrier's mass is the harmonic mean over directions.", "The distance to the next band is the least at one k-point, among the states within 0.1 eV of the edge.", "The moments are held in their order, which a real crystal may have lost at 300 K. Another order, even of nearly the same energy, can halve or double a heavy mass.", "The remaining notes are on the crystal's structure and ground state.", "The crystal's structure is within 0.1 Å of space group R-3.", "Without a U, the gap in r²SCAN+rVV10 of a compound with moments on an open d shell can be several times too narrow.", "r²SCAN+rVV10 can choose the wrong magnetic order, or give one to a crystal that really has none."], "caution": "Some of these results are doubtful; see the notes after them.", "values": {"electron_mass_mₑ": 6.0, "electron_masses_by_direction_mₑ": {"at 17° from the normal to the ab plane": 2.4, "at 15° from a": 20, "at 26° from b": 26}, "electron_mass_within_layers_mₑ": 17, "electron_density_of_states_mass_mₑ": 7.6, "effective_density_of_conduction_states_at_300_K_per_cm3": 5.3e+20, "distance_to_the_next_conduction_band_of_its_spin_eV": 0.07, "hole_mass_mₑ": 7.1, "hole_masses_by_direction_mₑ": {"at 11° from the normal to the ac plane": 4.4, "at 8° from a": 6.3, "at 8° from the normal to the ab plane": 26}, "hole_mass_within_layers_mₑ": 5.2, "hole_density_of_states_mass_mₑ": 11, "effective_density_of_valence_states_at_300_K_per_cm3": 9e+20, "distance_to_the_next_valence_band_of_its_spin_eV": 0.01}, "structure": {"cell": {"a": 6.375, "b": 6.377, "c": 7.408, "alpha": 64.6, "beta": 64.39, "gamma": 60.05}, "sites": [["Ge", "2i", 0.061, 0.0609, 0.3174], ["V", "2i", 0.3339, 0.3341, 0.4981], ["Se", "2i", 0.0829, 0.4494, 0.2478], ["Se", "2i", 0.2799, 0.9172, 0.7521], ["Se", "2i", 0.4491, 0.721, 0.2472]], "relaxed_in": "r²SCAN+rVV10", "starting_structure": "a calculated one from the Alexandria database"}, "ground_state": {"method": "r²SCAN+rVV10", "program": "dft", "energy_above_hull_meV_per_atom": 23, "magnetic_order": "antiferromagnetic"}, "notes_on_the_results": {"notes": ["HSE06 puts a band edge in another valley, so the masses may differ from these.", "The gap of these bands, 0.62 eV, is well under HSE06's, 1.81, but HSE06 can overstate the gaps of such compounds, so either may be the nearer.", "The magnetic cell is twice as large as the crystal's primitive cell. That folds the bands, so the next band can be the same one, brought from another wavevector."], "on_the_method": {"known_error": "We have no test on magnets or on bands as narrow as its electrons' and holes', whose masses depend strongly on the functional, and whose real carriers often hop as small polarons."}}, "run_times": {"this_property": ["r²SCAN+rVV10 single point with band energies, 6 runs (20 atoms, 90 k-points, spin-polarised): from 18 s (bands at 1 k-point) to 2.4 min (bands at 320 k-points) on 16 vCPUs (AMD EPYC), summing to 9.2 min.", "BoltzTraP2, band interpolation and Boltzmann transport (20 atoms, 18 bands, 513 irreducible k-points): 15 s on 4 vCPUs (AMD EPYC).", "Together these used 2.5 vCPU-hours."]}}